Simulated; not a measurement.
{"formula": "Mg3Ag4", "space_group": "I4/mmm", "property": "Bader charges", "method": {"name": "r²SCAN, with Bader's analysis of the density", "program": "our DFT code", "known_error": "In our tests on over 100 crystals, our DFT code's and VASP's mean charges of an element differed by 0.01 e in the median, and by about 0.3 e at most, in perchlorates, where our DFT code's match a calculation with all the electrons."}, "notes": ["Sites are numbered by element in the order of the structure's list, and are given only where an element's atoms differ by 0.05 e or more.", "A Bader charge is not an oxidation state: in a salt it's usually smaller, and in an alloy it also counts how the atoms share the space.", "Our own script averages the atoms' charges, and gives any maximum of the density on a bond between two like atoms of a non-metal or metalloid to those atoms.", "Electrons between the atoms, as in an electride, count as an atom's unless the density has a maximum there."], "values": {"mean_charges_e": {"Mg": 1.56, "Ag": -1.17}, "charges_of_unlike_sites_e": {"Ag1": -0.8, "Ag2": -1.54}, "mean_basin_volumes_Å3": {"Mg": 6.3, "Ag": 26.6}}, "structure": {"cell": {"a": 3.315, "c": 22.775}, "sites": [["Mg", "2a", 0, 0, 0], ["Mg", "4e", 0, 0, 0.1445], ["Ag", "4e", 0, 0, 0.2857], ["Ag", "4e", 0, 0, 0.4276]], "relaxed_in": "r²SCAN", "starting_structure": "a calculated one from the Alexandria database"}, "ground_state": {"method": "r²SCAN", "program": "our DFT code", "energy_above_hull_meV_per_atom": 9, "magnetic_order": "none"}, "run_times": {"this_property": ["Our DFT code, r²SCAN single point with Bader charges (7 atoms, 675 k-points): 13 s on 4 vCPUs (AMD EPYC)."]}}